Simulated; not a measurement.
{"formula": "NaCeP2Se6", "space_group": "P2_1/c", "property": "magnetic ground state among collinear orders", "method": {"name": "r²SCAN+rVV10", "program": "dft", "known_error": "On compounds of Ce, Yb and the actinides in our tests, it told rightly whether a magnet has a net moment or is an antiferromagnet in 29 of 41, and gave moments to 30 of 43 that have no magnetic order."}, "notes": ["The moments are spins alone, and a site's is that within a sphere whose radius is about 0.4 of its atom's shortest bond.", "r²SCAN leaves the 4f electron of trivalent Ce at the Fermi level, which can make an insulator a metal. A partly filled 4f shell has several states in r²SCAN, and a calculation can end in one that is up to 0.1 eV per atom above the lowest.", "The moment on Ce is the spin alone, without the orbital moment, which opposes the spin and is usually larger."], "caution": "Some of these results are doubtful; see the notes after them.", "values": {"magnetic_order": "ferromagnetic", "kind_of_order_is_decided_in_this_method": false, "net_moment_μB_per_formula_unit": 1.0, "magnetisation_T": 0.046, "site_moments_μB": {"Ce": 1.0}, "list_of_orders": [{"order": "spins opposed in none of the Ce–Ce pairs at 5.23 Å, all at 5.74 Å, all at 6.24 Å and all at 7.94 Å", "energy_meV_per_magnetic_atom": -0.1}, {"order": "spins opposed in none of the Ce–Ce pairs at 5.23 Å, half at 5.74 Å, half at 6.24 Å and none at 7.94 Å", "energy_meV_per_magnetic_atom": -0.1}, {"order": "parallel spins", "energy_meV_per_magnetic_atom": 0}, {"order": "spins opposed in all of the Ce–Ce pairs at 5.23 Å, all at 5.74 Å, none at 6.24 Å and none at 7.94 Å", "energy_meV_per_magnetic_atom": 0.1}]}, "structure": {"cell": {"a": 12.112, "b": 7.681, "c": 11.686, "beta": 111.77}, "sites": [["Na", "4e", 0.1426, 0.1097, 0.3767], ["Ce", "4e", 0.3422, 0.6075, 0.5877], ["P", "4e", 0.1918, 0.6125, 0.2465], ["P", "4e", 0.3187, 0.0996, 0.7479], ["Se", "4e", 0.0833, 0.5015, 0.3392], ["Se", "4e", 0.1123, 0.7, 0.0557], ["Se", "4e", 0.2042, 0.2065, 0.1257], ["Se", "4e", 0.3079, 0.6785, 0.8525], ["Se", "4e", 0.4054, 0.1957, 0.9374], ["Se", "4e", 0.4488, 0.5261, 0.183]], "relaxed_in": "r²SCAN+rVV10", "starting_structure": "a measured one from the Crystallography Open Database"}, "ground_state": {"method": "r²SCAN+rVV10", "program": "dft", "energy_above_hull_meV_per_atom": 0}, "notes_on_the_results": {"notes": ["By their coarse meshes of k-points, the list's energies can be several meV off.", "The lowest orders that were compared lie within 1 meV per magnetic atom of each other, so in this method the crystal would order only below about 10 K, if at all, unless other pairs of spins couple more strongly.", "The magnetic order is undecided, since the lowest states are too close to rank with confidence. One of them has opposed spins and no net moment, and the values are for another. The pairs that Se bridges at over 140° are Ce–Se–Ce at 6.24 Å (153°).", "This is the lowest state found from 14 collinear starts. The list's distances and energies, per Ce, are from rougher runs with fewer k-points, on the structure relaxed from parallel spins. With the full k-points, and relaxed only where that promised a gain, the best other state lies 0.1 meV per Ce higher. The list leaves out further states, from +0.3 up.", "Beside the open 4f shell of trivalent Ce, the gap in r²SCAN+rVV10 usually opens at the 4f levels, and one of this size was typically a third of HSE06's in our tests."]}}